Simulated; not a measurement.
{"formula": "TlMnAuCl6", "space_group": "C2", "property": "band gap", "method": {"name": "HSE06, without phonons or spin–orbit coupling, but for the values that name the coupling", "program": "dft", "known_error": "In our tests on 44 magnetic insulators of 3d metals, HSE06 missed the measured gap, mostly an edge of absorption, by 0.7 eV on average, and was usually too wide."}, "notes": ["Whether the gap is direct is judged in the zone of the magnetic cell, which is twice as large as the crystal's primitive cell and folds its bands.", "That is with the moments along c, and is only an estimate, since a magnet's band edges may be other states in the two methods.", "The remaining notes are on the crystal's structure and ground state.", "r²SCAN+U+rVV10 can choose the wrong magnetic order, or give one to a crystal that really has none."], "caution": "The crystal's structure or ground state is in some doubt; see the notes after the results.", "structure": {"cell": {"a": 7.008, "b": 10.497, "c": 6.997, "beta": 96.88}, "sites": [["Tl", "2a", 0, 0, 0], ["Mn", "2b", 0, 0.3135, 0.5], ["Au", "2b", 0, 0.677, 0.5], ["Cl", "4c", 0.1412, 0.5164, 0.693], ["Cl", "4c", 0.1678, 0.1997, 0.7624], ["Cl", "4c", 0.1822, 0.8302, 0.6779]], "relaxed_in": "r²SCAN+U+rVV10 (U = 1.7 eV on Mn)", "starting_structure": "a calculated one from the Alexandria database"}, "values": {"band_gap_eV": 1.59, "gap_type": "indirect", "least_direct_gap_eV": 1.72, "band_gap_with_spin_orbit_eV": 1.6, "sizes_of_the_largest_moments_within_atomic_spheres_μB": {"Mn": 4.39}}, "ground_state": {"method": "r²SCAN+U+rVV10", "program": "dft", "energy_above_hull_meV_per_atom": 86, "band_gap_eV": 0.91, "band_gap_with_spin_orbit_eV": 0.92, "magnetic_order": "antiferromagnetic", "kind_of_order_is_decided_in_this_method": false}, "notes_on_the_results": {"notes": ["The gap with spin–orbit coupling is HSE06's, plus the 0.01 eV that the coupling adds to the gap in r²SCAN+U+rVV10 on this structure.", "The remaining notes are on the crystal's structure and ground state.", "The magnetic order is undecided, since the lowest states are too close to rank with confidence.", "The gap depends on the order: in r²SCAN+U+rVV10 and on the same k-points, another state, with a net moment of 5.0 μB per formula unit, has a gap that is 0.19 eV narrower."]}, "run_times": {"this_property": ["HSE06 single point with band energies (18 atoms, 18 k-points, bands at 9 k-points, spin-polarised): 75 s on 16 vCPUs (AMD EPYC)."]}}